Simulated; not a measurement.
{"formula": "NaAg2ScBr6", "space_group": "R3", "property": "spin–orbit splittings at the band edges", "method": {"name": "r²SCAN with spin–orbit coupling", "program": "dft", "known_error": "In our tests on 11 semiconductors with no atom heavier than tellurium, r²SCAN's split-off energies were typically 5% under the measured ones (in Carrier and Wei, arXiv:cond-mat/0403409), while its gaps are usually too narrow, and its spin splittings have had only one test against measurement (Sakano et al., arXiv:1205.3005)."}, "notes": ["The bands, and so the gap, were made self-consistent with spin–orbit coupling, with no atom moved.", "Coordinates of k are in the reciprocal axes of the conventional cell.", "The remaining notes are on the crystal's structure and ground state.", "r²SCAN+rVV10 puts Cu's and Ag's filled d levels too high, so such a compound's gap is typically 1 to 2 eV too narrow, and can close."], "structure": {"cell": {"a": 7.03, "c": 19.096}, "sites": [["Na", "3a", 0, 0, 0], ["Ag", "3a", 0, 0, 0.1891], ["Ag", "3a", 0, 0, 0.6988], ["Sc", "3a", 0, 0, 0.5056], ["Br", "9b", 0.0292, 0.3457, 0.0943], ["Br", "9b", 0.0299, 0.6651, 0.2557]], "relaxed_in": "r²SCAN+rVV10", "starting_structure": "a calculated one from the Alexandria database"}, "values": {"r²SCAN_gap_without_the_coupling_eV": 2.48, "r²SCAN_gap_with_the_coupling_eV": 2.46, "valence_top_at": "near k = (0.06, 0.31, 0.63)", "conduction_bottom_at": "zone-boundary point k = (0.5, 0, 0.5)", "valence_spin_splitting_meV": 15, "conduction_spin_splitting_meV": 0, "conduction_spin_splitting_coefficient_α_eV_Å": "under 0.05"}, "ground_state": {"method": "r²SCAN+rVV10", "program": "dft", "energy_above_hull_meV_per_atom": 30, "magnetic_order": "none"}, "notes_on_the_results": {"notes": ["Without the coupling, the conduction edge at the zone-boundary point k = (0.5, 0, 0.5) has three levels within 286 meV. With it, the second pair of levels there lies 168 meV higher than the first, and the third 288 meV higher. The closest fit to one threefold level has a split-off energy of 29 meV. That doesn't count as a value, since unrelated levels can fit so small an energy by chance.", "Without the coupling, the valence edge isn't a threefold level that lies clear of the other bands, so it gets no split-off energy.", "Spins at the valence edge: the band's two branches lie 15 meV apart. The edge is a valley away from the k-points at which time reversal makes them meet, so it has no linear coefficient. Of such points the band comes nearest to the edge at the zone-boundary point k = (0, 0.5, 1), 3.2 meV lower, near which its branches part by 2αk, with α of 0.08 eV Å across [2 −2 −3] and next to nothing along it.", "Spins at the conduction edge: the band's two branches lie within 1 meV of each other. Near the zone-boundary point k = (0.5, 0, 0.5) they have no splitting that is linear in k, or one with a coefficient under 0.05 eV Å. The fit gives about 0.018, which is too small to be resolved here."]}, "run_times": {"this_property": ["r²SCAN single point, 2 runs (10 atoms): 10 s (50 k-points) and 24 s (162 k-points) on 4 vCPUs (Intel Xeon).", "r²SCAN single point with band energies, 2 runs (10 atoms, 50 k-points): 15 s (bands at 18 k-points) and 20 s (bands at 42 k-points) on 4 vCPUs.", "r²SCAN+SOC single point with band energies (10 atoms, 50 k-points, with a search for the band edges over many further k-points): 25 s on 16 vCPUs (Intel Xeon).", "Together these used 11 vCPU-minutes."]}}